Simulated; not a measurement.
{"series": "dissociative adsorption, as the crystal changes (reaction: SiHCl₃(g) → SiHCl₂* + Cl*; face: (001)-2×1; cover of the other sites: H; site: the two atoms of one dimer)", "what_changes": "the crystal", "about": "These values are gathered from the members' own records, and the series may have further members that aren't given here. A pair of members is compared in the methods that have both. The methods disagree on it if two put it in opposite orders, each by more than any stated margin, and it's otherwise too close to tell if one is within that margin. Signs are counted likewise. A percentage is null where the mean size is within the margin. Agreement between methods doesn't show that they're right.", "quantities": [{"quantity": "the barrier from the lowest earlier minimum on the surface to the saddle, in eV", "methods_and_checks": [{"for": ["3C-SiC, at the two atoms of one dimer (bare Si and bare Si)", "Si₀.₅Ge₀.₅, at the two atoms of one dimer (bare Si and bare Si)"], "about": "Plane-wave PAW DFT on slabs in the DFT code, with no zero-point terms. A learned potential proposed the structures, r²SCAN+rVV10 converged them, and any other method is a single point on those. This sort of step missed our check against measurements. Against 3 measured activation energies of hydrides' and HCl's sticking on Si(001) and Ge(001), with zero-point terms added and the lowest of our mechanisms for each, r²SCAN+rVV10 was off by 0.33 eV on average (98% of their mean size), and too low in each. On the same structures the error was 0.26 eV (77%) in HSE06-D3(BJ), 0.21 eV (62%) in rev-vdW-DF2, 0.19 eV (57%) in RPBE. An apparent activation energy of sticking is only a rough measure of the saddle's energy from the gas. RPBE has no dispersion term, so can put a state that dispersion binds, as it does a large adsorbed molecule, far too high. The methods' agreement is therefore also counted without it."}, {"for": ["Ge, at the two atoms of one dimer (bare Ge and bare Ge)", "Si, at the two atoms of one dimer (bare Si and bare Si)", "Si₀.₂₅Ge₀.₇₅, at the two atoms of one dimer (bare Si and bare Si)", "Si₀.₇₅Ge₀.₂₅, at the two atoms of one dimer (bare Si and bare Si)"], "about": "Plane-wave PAW DFT on slabs in the DFT code, with no zero-point terms. A learned potential proposed the structures, r²SCAN+rVV10 converged them, and any other method is a single point on those. This sort of step missed our check against measurements. Against 3 measured activation energies of hydrides' and HCl's sticking on Si(001) and Ge(001), with zero-point terms added and the lowest of our mechanisms for each, r²SCAN+rVV10 was off by 0.33 eV on average (98% of their mean size), and too low in each. On the same structures the error was 0.26 eV (77%) in HSE06-D3(BJ), 0.21 eV (62%) in rev-vdW-DF2, 0.19 eV (57%) in RPBE. An apparent activation energy of sticking is only a rough measure of the saddle's energy from the gas. RPBE has no dispersion term, so can put a state that dispersion binds, as it does a large adsorbed molecule, far too high. The methods' agreement is therefore also counted without it. A value “on a cluster” is a hybrid's on the slab, corrected to the named method on a cluster that is cut from it, and so isn't independent of that hybrid's."}], "members": [{"member": "3C-SiC, at the two atoms of one dimer (bare Si and bare Si)", "r²SCAN+rVV10": 0.03, "HSE06-D3(BJ)": -0.01, "rev-vdW-DF2": 0.04, "RPBE": 0.09}, {"member": "Ge, at the two atoms of one dimer (bare Ge and bare Ge)", "r²SCAN+rVV10": 0.35, "HSE06-D3(BJ)": 0.35, "rev-vdW-DF2": 0.43, "RPBE": 0.52, "ωB97M-V on a cluster": 0.47}, {"member": "Si, at the two atoms of one dimer (bare Si and bare Si)", "r²SCAN+rVV10": 0.18, "HSE06-D3(BJ)": 0.14, "rev-vdW-DF2": 0.19, "RPBE": 0.27, "ωB97M-V on a cluster": 0.2}, {"member": "Si₀.₂₅Ge₀.₇₅, at the two atoms of one dimer (bare Si and bare Si)", "r²SCAN+rVV10": 0.23, "HSE06-D3(BJ)": 0.21, "rev-vdW-DF2": 0.24, "RPBE": 0.19, "ωB97M-V on a cluster": 0.25}, {"member": "Si₀.₅Ge₀.₅, at the two atoms of one dimer (bare Si and bare Si)", "r²SCAN+rVV10": 0.26, "HSE06-D3(BJ)": 0.25, "rev-vdW-DF2": 0.28, "RPBE": 0.18, "ωB97M-V": 0.26}, {"member": "Si₀.₇₅Ge₀.₂₅, at the two atoms of one dimer (bare Si and bare Si)", "r²SCAN+rVV10": 0.24, "HSE06-D3(BJ)": 0.22, "rev-vdW-DF2": 0.24, "RPBE": 0.3, "ωB97M-V on a cluster": 0.26}], "agreement": {"margin": 0.03, "all methods but RPBE and ωB97M-V on a cluster": {"on_each_member's_sign": {"agree": 5, "disagree": 0, "too_close_to_tell": 1}, "on_each_pair's_order": {"agree": 12, "disagree": 0, "too_close_to_tell": 3}}, "all methods": {"on_each_member's_sign": {"agree": 5, "disagree": 0, "too_close_to_tell": 1}, "on_each_pair's_order": {"agree": 9, "disagree": 3, "too_close_to_tell": 3}}, "HSE06-D3(BJ) against r²SCAN+rVV10": {"on_each_member's_sign": {"agree": 5, "disagree": 0, "too_close_to_tell": 1}, "on_each_pair's_order": {"agree": 12, "disagree": 0, "too_close_to_tell": 3}, "mean_difference": -0.0217, "mean_absolute_difference_as_percent_of_the_mean_size": 10.1, "mean_absolute_difference_in_changes_between_members_as_percent_of_their_mean_size": 15.7}, "rev-vdW-DF2 against r²SCAN+rVV10": {"on_each_member's_sign": {"agree": 5, "disagree": 0, "too_close_to_tell": 1}, "on_each_pair's_order": {"agree": 12, "disagree": 0, "too_close_to_tell": 3}, "mean_difference": 0.0217, "mean_absolute_difference_as_percent_of_the_mean_size": 10.1, "mean_absolute_difference_in_changes_between_members_as_percent_of_their_mean_size": 23.2}, "RPBE against r²SCAN+rVV10": {"on_each_member's_sign": {"agree": 5, "disagree": 0, "too_close_to_tell": 1}, "on_each_pair's_order": {"agree": 9, "disagree": 2, "too_close_to_tell": 4}, "mean_difference": 0.0433, "mean_absolute_difference_as_percent_of_the_mean_size": 38.8, "mean_absolute_difference_in_changes_between_members_as_percent_of_their_mean_size": 88.6}, "ωB97M-V on a cluster against r²SCAN+rVV10": {"on_each_member's_sign": {"agree": 4, "disagree": 0}, "on_each_pair's_order": {"agree": 5, "disagree": 0, "too_close_to_tell": 1}, "mean_difference": 0.045, "mean_absolute_difference_as_percent_of_the_mean_size": 18.0, "mean_absolute_difference_in_changes_between_members_as_percent_of_their_mean_size": 57.7}}}, {"quantity": "the largest rise on the whole way from the reactants to the products, any desorption included, in eV", "methods_and_checks": [{"for": ["3C-SiC, at the two atoms of one dimer (bare Si and bare Si)", "Si₀.₅Ge₀.₅, at the two atoms of one dimer (bare Si and bare Si)"], "about": "Plane-wave PAW DFT on slabs in the DFT code, with no zero-point terms. A learned potential proposed the structures, r²SCAN+rVV10 converged them, and any other method is a single point on those. This sort of step missed our check against measurements. Against 3 measured activation energies of hydrides' and HCl's sticking on Si(001) and Ge(001), with zero-point terms added and the lowest of our mechanisms for each, r²SCAN+rVV10 was off by 0.33 eV on average (98% of their mean size), and too low in each. On the same structures the error was 0.26 eV (77%) in HSE06-D3(BJ), 0.21 eV (62%) in rev-vdW-DF2, 0.19 eV (57%) in RPBE. An apparent activation energy of sticking is only a rough measure of the saddle's energy from the gas. RPBE has no dispersion term, so can put a state that dispersion binds, as it does a large adsorbed molecule, far too high. The methods' agreement is therefore also counted without it."}, {"for": ["Ge, at the two atoms of one dimer (bare Ge and bare Ge)", "Si, at the two atoms of one dimer (bare Si and bare Si)", "Si₀.₂₅Ge₀.₇₅, at the two atoms of one dimer (bare Si and bare Si)", "Si₀.₇₅Ge₀.₂₅, at the two atoms of one dimer (bare Si and bare Si)"], "about": "Plane-wave PAW DFT on slabs in the DFT code, with no zero-point terms. A learned potential proposed the structures, r²SCAN+rVV10 converged them, and any other method is a single point on those. This sort of step missed our check against measurements. Against 3 measured activation energies of hydrides' and HCl's sticking on Si(001) and Ge(001), with zero-point terms added and the lowest of our mechanisms for each, r²SCAN+rVV10 was off by 0.33 eV on average (98% of their mean size), and too low in each. On the same structures the error was 0.26 eV (77%) in HSE06-D3(BJ), 0.21 eV (62%) in rev-vdW-DF2, 0.19 eV (57%) in RPBE. An apparent activation energy of sticking is only a rough measure of the saddle's energy from the gas. RPBE has no dispersion term, so can put a state that dispersion binds, as it does a large adsorbed molecule, far too high. The methods' agreement is therefore also counted without it. A value “on a cluster” is a hybrid's on the slab, corrected to the named method on a cluster that is cut from it, and so isn't independent of that hybrid's."}], "members": [{"member": "3C-SiC, at the two atoms of one dimer (bare Si and bare Si)", "r²SCAN+rVV10": 0.03, "HSE06-D3(BJ)": 0.0, "rev-vdW-DF2": 0.04, "RPBE": 0.38}, {"member": "Ge, at the two atoms of one dimer (bare Ge and bare Ge)", "r²SCAN+rVV10": 0.35, "HSE06-D3(BJ)": 0.35, "rev-vdW-DF2": 0.43, "RPBE": 0.66, "ωB97M-V on a cluster": 0.47}, {"member": "Si, at the two atoms of one dimer (bare Si and bare Si)", "r²SCAN+rVV10": 0.18, "HSE06-D3(BJ)": 0.14, "rev-vdW-DF2": 0.19, "RPBE": 0.43, "ωB97M-V on a cluster": 0.2}, {"member": "Si₀.₂₅Ge₀.₇₅, at the two atoms of one dimer (bare Si and bare Si)", "r²SCAN+rVV10": 0.23, "HSE06-D3(BJ)": 0.21, "rev-vdW-DF2": 0.24, "RPBE": 0.46, "ωB97M-V on a cluster": 0.25}, {"member": "Si₀.₅Ge₀.₅, at the two atoms of one dimer (bare Si and bare Si)", "r²SCAN+rVV10": 0.26, "HSE06-D3(BJ)": 0.25, "rev-vdW-DF2": 0.28, "RPBE": 0.46, "ωB97M-V": 0.26}, {"member": "Si₀.₇₅Ge₀.₂₅, at the two atoms of one dimer (bare Si and bare Si)", "r²SCAN+rVV10": 0.24, "HSE06-D3(BJ)": 0.22, "rev-vdW-DF2": 0.24, "RPBE": 0.44, "ωB97M-V on a cluster": 0.26}], "agreement": {"margin": 0.03, "all methods but RPBE and ωB97M-V on a cluster": {"on_each_member's_sign": {"agree": 5, "disagree": 0, "too_close_to_tell": 1}, "on_each_pair's_order": {"agree": 12, "disagree": 0, "too_close_to_tell": 3}}, "all methods": {"on_each_member's_sign": {"agree": 5, "disagree": 0, "too_close_to_tell": 1}, "on_each_pair's_order": {"agree": 9, "disagree": 0, "too_close_to_tell": 6}}, "HSE06-D3(BJ) against r²SCAN+rVV10": {"on_each_member's_sign": {"agree": 5, "disagree": 0, "too_close_to_tell": 1}, "on_each_pair's_order": {"agree": 12, "disagree": 0, "too_close_to_tell": 3}, "mean_difference": -0.02, "mean_absolute_difference_as_percent_of_the_mean_size": 9.3, "mean_absolute_difference_in_changes_between_members_as_percent_of_their_mean_size": 14.1}, "rev-vdW-DF2 against r²SCAN+rVV10": {"on_each_member's_sign": {"agree": 5, "disagree": 0, "too_close_to_tell": 1}, "on_each_pair's_order": {"agree": 12, "disagree": 0, "too_close_to_tell": 3}, "mean_difference": 0.0217, "mean_absolute_difference_as_percent_of_the_mean_size": 10.1, "mean_absolute_difference_in_changes_between_members_as_percent_of_their_mean_size": 23.2}, "RPBE against r²SCAN+rVV10": {"on_each_member's_sign": {"agree": 5, "disagree": 0, "too_close_to_tell": 1}, "on_each_pair's_order": {"agree": 9, "disagree": 0, "too_close_to_tell": 6}, "mean_difference": 0.257, "mean_absolute_difference_as_percent_of_the_mean_size": 119.4, "mean_absolute_difference_in_changes_between_members_as_percent_of_their_mean_size": 59.5}, "ωB97M-V on a cluster against r²SCAN+rVV10": {"on_each_member's_sign": {"agree": 4, "disagree": 0}, "on_each_pair's_order": {"agree": 5, "disagree": 0, "too_close_to_tell": 1}, "mean_difference": 0.045, "mean_absolute_difference_as_percent_of_the_mean_size": 18.0, "mean_absolute_difference_in_changes_between_members_as_percent_of_their_mean_size": 57.7}}}, {"quantity": "the saddle's energy from the gas, in eV", "methods_and_checks": [{"for": ["3C-SiC, at the two atoms of one dimer (bare Si and bare Si)", "Si₀.₅Ge₀.₅, at the two atoms of one dimer (bare Si and bare Si)"], "about": "Plane-wave PAW DFT on slabs in the DFT code, with no zero-point terms. A learned potential proposed the structures, r²SCAN+rVV10 converged them, and any other method is a single point on those. This sort of step missed our check against measurements. Against 3 measured activation energies of hydrides' and HCl's sticking on Si(001) and Ge(001), with zero-point terms added and the lowest of our mechanisms for each, r²SCAN+rVV10 was off by 0.33 eV on average (98% of their mean size), and too low in each. On the same structures the error was 0.26 eV (77%) in HSE06-D3(BJ), 0.21 eV (62%) in rev-vdW-DF2, 0.19 eV (57%) in RPBE. An apparent activation energy of sticking is only a rough measure of the saddle's energy from the gas. RPBE has no dispersion term, so can put a state that dispersion binds, as it does a large adsorbed molecule, far too high. The methods' agreement is therefore also counted without it."}, {"for": ["Ge, at the two atoms of one dimer (bare Ge and bare Ge)", "Si, at the two atoms of one dimer (bare Si and bare Si)", "Si₀.₂₅Ge₀.₇₅, at the two atoms of one dimer (bare Si and bare Si)", "Si₀.₇₅Ge₀.₂₅, at the two atoms of one dimer (bare Si and bare Si)"], "about": "Plane-wave PAW DFT on slabs in the DFT code, with no zero-point terms. A learned potential proposed the structures, r²SCAN+rVV10 converged them, and any other method is a single point on those. This sort of step missed our check against measurements. Against 3 measured activation energies of hydrides' and HCl's sticking on Si(001) and Ge(001), with zero-point terms added and the lowest of our mechanisms for each, r²SCAN+rVV10 was off by 0.33 eV on average (98% of their mean size), and too low in each. On the same structures the error was 0.26 eV (77%) in HSE06-D3(BJ), 0.21 eV (62%) in rev-vdW-DF2, 0.19 eV (57%) in RPBE. An apparent activation energy of sticking is only a rough measure of the saddle's energy from the gas. RPBE has no dispersion term, so can put a state that dispersion binds, as it does a large adsorbed molecule, far too high. The methods' agreement is therefore also counted without it. A value “on a cluster” is a hybrid's on the slab, corrected to the named method on a cluster that is cut from it, and so isn't independent of that hybrid's."}], "members": [{"member": "3C-SiC, at the two atoms of one dimer (bare Si and bare Si)", "r²SCAN+rVV10": -0.48, "HSE06-D3(BJ)": -0.77, "rev-vdW-DF2": -0.42, "RPBE": 0.38}, {"member": "Ge, at the two atoms of one dimer (bare Ge and bare Ge)", "r²SCAN+rVV10": -0.03, "HSE06-D3(BJ)": -0.16, "rev-vdW-DF2": 0.07, "RPBE": 0.66, "ωB97M-V on a cluster": -0.04}, {"member": "Si, at the two atoms of one dimer (bare Si and bare Si)", "r²SCAN+rVV10": -0.18, "HSE06-D3(BJ)": -0.39, "rev-vdW-DF2": -0.19, "RPBE": 0.43, "ωB97M-V on a cluster": -0.29}, {"member": "Si₀.₂₅Ge₀.₇₅, at the two atoms of one dimer (bare Si and bare Si)", "r²SCAN+rVV10": -0.16, "HSE06-D3(BJ)": -0.35, "rev-vdW-DF2": -0.13, "RPBE": 0.46, "ωB97M-V on a cluster": -0.27}, {"member": "Si₀.₅Ge₀.₅, at the two atoms of one dimer (bare Si and bare Si)", "r²SCAN+rVV10": -0.15, "HSE06-D3(BJ)": -0.34, "rev-vdW-DF2": -0.12, "RPBE": 0.46, "ωB97M-V": -0.26}, {"member": "Si₀.₇₅Ge₀.₂₅, at the two atoms of one dimer (bare Si and bare Si)", "r²SCAN+rVV10": -0.16, "HSE06-D3(BJ)": -0.36, "rev-vdW-DF2": -0.16, "RPBE": 0.44, "ωB97M-V on a cluster": -0.28}], "agreement": {"margin": 0.03, "all methods but RPBE and ωB97M-V on a cluster": {"on_each_member's_sign": {"agree": 5, "disagree": 1}, "on_each_pair's_order": {"agree": 9, "disagree": 0, "too_close_to_tell": 6}}, "all methods": {"on_each_member's_sign": {"agree": 0, "disagree": 6}, "on_each_pair's_order": {"agree": 9, "disagree": 0, "too_close_to_tell": 6}}, "HSE06-D3(BJ) against r²SCAN+rVV10": {"on_each_member's_sign": {"agree": 5, "disagree": 0, "too_close_to_tell": 1}, "on_each_pair's_order": {"agree": 9, "disagree": 0, "too_close_to_tell": 6}, "mean_difference": -0.202, "mean_absolute_difference_as_percent_of_the_mean_size": 104.3, "mean_absolute_difference_in_changes_between_members_as_percent_of_their_mean_size": 37.2}, "rev-vdW-DF2 against r²SCAN+rVV10": {"on_each_member's_sign": {"agree": 5, "disagree": 0, "too_close_to_tell": 1}, "on_each_pair's_order": {"agree": 9, "disagree": 0, "too_close_to_tell": 6}, "mean_difference": 0.035, "mean_absolute_difference_as_percent_of_the_mean_size": 19.8, "mean_absolute_difference_in_changes_between_members_as_percent_of_their_mean_size": 31.2}, "RPBE against r²SCAN+rVV10": {"on_each_member's_sign": {"agree": 0, "disagree": 5, "too_close_to_tell": 1}, "on_each_pair's_order": {"agree": 9, "disagree": 0, "too_close_to_tell": 6}, "mean_difference": 0.665, "mean_absolute_difference_as_percent_of_the_mean_size": 344.0, "mean_absolute_difference_in_changes_between_members_as_percent_of_their_mean_size": 66.2}, "ωB97M-V on a cluster against r²SCAN+rVV10": {"on_each_member's_sign": {"agree": 3, "disagree": 0, "too_close_to_tell": 1}, "on_each_pair's_order": {"agree": 3, "disagree": 0, "too_close_to_tell": 3}, "mean_difference": -0.0875, "mean_absolute_difference_as_percent_of_the_mean_size": 66.0, "mean_absolute_difference_in_changes_between_members_as_percent_of_their_mean_size": 73.3}}}, {"quantity": "the adsorption energy, in eV", "methods_and_checks": [{"for": ["3C-SiC, at the two atoms of one dimer (bare Si and bare Si)", "Si₀.₅Ge₀.₅, at the two atoms of one dimer (bare Si and bare Si)"], "about": "Plane-wave PAW DFT on slabs in the DFT code, with no zero-point terms. A learned potential proposed the structures, r²SCAN+rVV10 converged them, and any other method is a single point on those. This sort of step missed our check against measurements. Against 3 measured activation energies of hydrides' and HCl's sticking on Si(001) and Ge(001), with zero-point terms added and the lowest of our mechanisms for each, r²SCAN+rVV10 was off by 0.33 eV on average (98% of their mean size), and too low in each. On the same structures the error was 0.26 eV (77%) in HSE06-D3(BJ), 0.21 eV (62%) in rev-vdW-DF2, 0.19 eV (57%) in RPBE. An apparent activation energy of sticking is only a rough measure of the saddle's energy from the gas. RPBE has no dispersion term, so can put a state that dispersion binds, as it does a large adsorbed molecule, far too high. The methods' agreement is therefore also counted without it."}, {"for": ["Ge, at the two atoms of one dimer (bare Ge and bare Ge)", "Si, at the two atoms of one dimer (bare Si and bare Si)", "Si₀.₂₅Ge₀.₇₅, at the two atoms of one dimer (bare Si and bare Si)", "Si₀.₇₅Ge₀.₂₅, at the two atoms of one dimer (bare Si and bare Si)"], "about": "Plane-wave PAW DFT on slabs in the DFT code, with no zero-point terms. A learned potential proposed the structures, r²SCAN+rVV10 converged them, and any other method is a single point on those. This sort of step missed our check against measurements. Against 3 measured activation energies of hydrides' and HCl's sticking on Si(001) and Ge(001), with zero-point terms added and the lowest of our mechanisms for each, r²SCAN+rVV10 was off by 0.33 eV on average (98% of their mean size), and too low in each. On the same structures the error was 0.26 eV (77%) in HSE06-D3(BJ), 0.21 eV (62%) in rev-vdW-DF2, 0.19 eV (57%) in RPBE. An apparent activation energy of sticking is only a rough measure of the saddle's energy from the gas. RPBE has no dispersion term, so can put a state that dispersion binds, as it does a large adsorbed molecule, far too high. The methods' agreement is therefore also counted without it. A value “on a cluster” is a hybrid's on the slab, corrected to the named method on a cluster that is cut from it, and so isn't independent of that hybrid's."}], "members": [{"member": "3C-SiC, at the two atoms of one dimer (bare Si and bare Si)", "r²SCAN+rVV10": -0.51, "HSE06-D3(BJ)": -0.77, "rev-vdW-DF2": -0.47, "RPBE": 0.29}, {"member": "Ge, at the two atoms of one dimer (bare Ge and bare Ge)", "r²SCAN+rVV10": -0.38, "HSE06-D3(BJ)": -0.52, "rev-vdW-DF2": -0.35, "RPBE": 0.14, "ωB97M-V on a cluster": -0.51}, {"member": "Si, at the two atoms of one dimer (bare Si and bare Si)", "r²SCAN+rVV10": -0.36, "HSE06-D3(BJ)": -0.52, "rev-vdW-DF2": -0.38, "RPBE": 0.15, "ωB97M-V on a cluster": -0.5}, {"member": "Si₀.₂₅Ge₀.₇₅, at the two atoms of one dimer (bare Si and bare Si)", "r²SCAN+rVV10": -0.39, "HSE06-D3(BJ)": -0.56, "rev-vdW-DF2": -0.37, "RPBE": 0.27, "ωB97M-V on a cluster": -0.53}, {"member": "Si₀.₅Ge₀.₅, at the two atoms of one dimer (bare Si and bare Si)", "r²SCAN+rVV10": -0.4, "HSE06-D3(BJ)": -0.59, "rev-vdW-DF2": -0.4, "RPBE": 0.28, "ωB97M-V": -0.52}, {"member": "Si₀.₇₅Ge₀.₂₅, at the two atoms of one dimer (bare Si and bare Si)", "r²SCAN+rVV10": -0.4, "HSE06-D3(BJ)": -0.59, "rev-vdW-DF2": -0.41, "RPBE": 0.28, "ωB97M-V on a cluster": -0.54}], "agreement": {"margin": 0.03, "all methods but RPBE and ωB97M-V on a cluster": {"on_each_member's_sign": {"agree": 6, "disagree": 0}, "on_each_pair's_order": {"agree": 5, "disagree": 0, "too_close_to_tell": 10}}, "all methods": {"on_each_member's_sign": {"agree": 0, "disagree": 6}, "on_each_pair's_order": {"agree": 0, "disagree": 8, "too_close_to_tell": 7}}, "HSE06-D3(BJ) against r²SCAN+rVV10": {"on_each_member's_sign": {"agree": 6, "disagree": 0}, "on_each_pair's_order": {"agree": 7, "disagree": 0, "too_close_to_tell": 8}, "mean_difference": -0.185, "mean_absolute_difference_as_percent_of_the_mean_size": 45.5, "mean_absolute_difference_in_changes_between_members_as_percent_of_their_mean_size": 86.6}, "rev-vdW-DF2 against r²SCAN+rVV10": {"on_each_member's_sign": {"agree": 6, "disagree": 0}, "on_each_pair's_order": {"agree": 5, "disagree": 0, "too_close_to_tell": 10}, "mean_difference": 0.01, "mean_absolute_difference_as_percent_of_the_mean_size": 4.9, "mean_absolute_difference_in_changes_between_members_as_percent_of_their_mean_size": 53.7}, "RPBE against r²SCAN+rVV10": {"on_each_member's_sign": {"agree": 0, "disagree": 6}, "on_each_pair's_order": {"agree": 0, "disagree": 4, "too_close_to_tell": 11}, "mean_difference": 0.642, "mean_absolute_difference_as_percent_of_the_mean_size": 157.8, "mean_absolute_difference_in_changes_between_members_as_percent_of_their_mean_size": 237.8}, "ωB97M-V on a cluster against r²SCAN+rVV10": {"on_each_member's_sign": {"agree": 4, "disagree": 0}, "on_each_pair's_order": {"agree": 1, "disagree": 0, "too_close_to_tell": 5}, "mean_difference": -0.138, "mean_absolute_difference_as_percent_of_the_mean_size": 35.9, "mean_absolute_difference_in_changes_between_members_as_percent_of_their_mean_size": null}}}, {"quantity": "the reaction energy, in eV", "methods_and_checks": [{"for": ["3C-SiC, at the two atoms of one dimer (bare Si and bare Si)", "Si₀.₅Ge₀.₅, at the two atoms of one dimer (bare Si and bare Si)"], "about": "Plane-wave PAW DFT on slabs in the DFT code, with no zero-point terms. A learned potential proposed the structures, r²SCAN+rVV10 converged them, and any other method is a single point on those. This sort of step missed our check against measurements. Against 3 measured activation energies of hydrides' and HCl's sticking on Si(001) and Ge(001), with zero-point terms added and the lowest of our mechanisms for each, r²SCAN+rVV10 was off by 0.33 eV on average (98% of their mean size), and too low in each. On the same structures the error was 0.26 eV (77%) in HSE06-D3(BJ), 0.21 eV (62%) in rev-vdW-DF2, 0.19 eV (57%) in RPBE. An apparent activation energy of sticking is only a rough measure of the saddle's energy from the gas. RPBE has no dispersion term, so can put a state that dispersion binds, as it does a large adsorbed molecule, far too high. The methods' agreement is therefore also counted without it."}, {"for": ["Ge, at the two atoms of one dimer (bare Ge and bare Ge)", "Si, at the two atoms of one dimer (bare Si and bare Si)", "Si₀.₂₅Ge₀.₇₅, at the two atoms of one dimer (bare Si and bare Si)", "Si₀.₇₅Ge₀.₂₅, at the two atoms of one dimer (bare Si and bare Si)"], "about": "Plane-wave PAW DFT on slabs in the DFT code, with no zero-point terms. A learned potential proposed the structures, r²SCAN+rVV10 converged them, and any other method is a single point on those. This sort of step missed our check against measurements. Against 3 measured activation energies of hydrides' and HCl's sticking on Si(001) and Ge(001), with zero-point terms added and the lowest of our mechanisms for each, r²SCAN+rVV10 was off by 0.33 eV on average (98% of their mean size), and too low in each. On the same structures the error was 0.26 eV (77%) in HSE06-D3(BJ), 0.21 eV (62%) in rev-vdW-DF2, 0.19 eV (57%) in RPBE. An apparent activation energy of sticking is only a rough measure of the saddle's energy from the gas. RPBE has no dispersion term, so can put a state that dispersion binds, as it does a large adsorbed molecule, far too high. The methods' agreement is therefore also counted without it. A value “on a cluster” is a hybrid's on the slab, corrected to the named method on a cluster that is cut from it, and so isn't independent of that hybrid's."}], "members": [{"member": "3C-SiC, at the two atoms of one dimer (bare Si and bare Si)", "r²SCAN+rVV10": -2.95, "HSE06-D3(BJ)": -3.38, "rev-vdW-DF2": -2.68, "RPBE": -1.65}, {"member": "Ge, at the two atoms of one dimer (bare Ge and bare Ge)", "r²SCAN+rVV10": -1.7, "HSE06-D3(BJ)": -1.94, "rev-vdW-DF2": -1.39, "RPBE": -0.64}, {"member": "Si, at the two atoms of one dimer (bare Si and bare Si)", "r²SCAN+rVV10": -2.49, "HSE06-D3(BJ)": -2.73, "rev-vdW-DF2": -2.35, "RPBE": -1.51}, {"member": "Si₀.₂₅Ge₀.₇₅, at the two atoms of one dimer (bare Si and bare Si)", "r²SCAN+rVV10": -2.46, "HSE06-D3(BJ)": -2.69, "rev-vdW-DF2": -2.23, "RPBE": -1.47}, {"member": "Si₀.₅Ge₀.₅, at the two atoms of one dimer (bare Si and bare Si)", "r²SCAN+rVV10": -2.43, "HSE06-D3(BJ)": -2.64, "rev-vdW-DF2": -2.23, "RPBE": -1.46, "ωB97M-V": -2.61}, {"member": "Si₀.₇₅Ge₀.₂₅, at the two atoms of one dimer (bare Si and bare Si)", "r²SCAN+rVV10": -2.44, "HSE06-D3(BJ)": -2.66, "rev-vdW-DF2": -2.28, "RPBE": -1.51, "ωB97M-V on a cluster": -2.58}], "agreement": {"margin": 0.03, "all methods but RPBE and ωB97M-V on a cluster": {"on_each_member's_sign": {"agree": 6, "disagree": 0}, "on_each_pair's_order": {"agree": 11, "disagree": 0, "too_close_to_tell": 4}}, "all methods": {"on_each_member's_sign": {"agree": 6, "disagree": 0}, "on_each_pair's_order": {"agree": 10, "disagree": 0, "too_close_to_tell": 5}}, "HSE06-D3(BJ) against r²SCAN+rVV10": {"on_each_member's_sign": {"agree": 6, "disagree": 0}, "on_each_pair's_order": {"agree": 11, "disagree": 0, "too_close_to_tell": 4}, "mean_difference": -0.262, "mean_absolute_difference_as_percent_of_the_mean_size": 10.9, "mean_absolute_difference_in_changes_between_members_as_percent_of_their_mean_size": 18.1}, "rev-vdW-DF2 against r²SCAN+rVV10": {"on_each_member's_sign": {"agree": 6, "disagree": 0}, "on_each_pair's_order": {"agree": 11, "disagree": 0, "too_close_to_tell": 4}, "mean_difference": 0.218, "mean_absolute_difference_as_percent_of_the_mean_size": 9.1, "mean_absolute_difference_in_changes_between_members_as_percent_of_their_mean_size": 18.8}, "RPBE against r²SCAN+rVV10": {"on_each_member's_sign": {"agree": 6, "disagree": 0}, "on_each_pair's_order": {"agree": 10, "disagree": 0, "too_close_to_tell": 5}, "mean_difference": 1.04, "mean_absolute_difference_as_percent_of_the_mean_size": 43.1, "mean_absolute_difference_in_changes_between_members_as_percent_of_their_mean_size": 33.0}}}]}